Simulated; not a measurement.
{"series": "cyclo[C(CCH)CCHCHCH]* → cyclo[C(C)CCHCHCH]* + CH*, on the clean faces of conductors", "what_changes": "the face", "about": "These values are gathered from the members' own records, and the series may have further members that aren't given here. A pair of members is compared in the methods that have both. The methods disagree on it if two put it in opposite orders, each by more than any stated margin, and it's otherwise too close to tell if one is within that margin. Signs are counted likewise. A percentage is null where the mean size is within the margin. Agreement between methods doesn't show that they're right.", "quantities": [{"quantity": "the reaction's energy, in eV", "methods_and_checks": ["Plane-wave PAW DFT. rev-vdW-DF2 made the structures and vibrations, from starts that learned potentials proposed, and r²SCAN+rVV10, optB88-vdW and RPBE are single points on those structures. optB88-vdW is close kin to rev-vdW-DF2, so their agreement shows little, and RPBE has no dispersion, so it binds large fragments too weakly. A star marks what is adsorbed. Each fragment is alone in its cell on a clean face, where a film that grows is crowded and rough. Energies are electronic, with no zero-point energy unless they say so. Against 9 binding energies of H, O and small molecules on Ru, Rh and Ir, derived from measurements, the mean absolute error was 0.33 eV (29% of the mean size) in rev-vdW-DF2, 0.49 (43%) in r²SCAN+rVV10, 0.33 (29%) in optB88-vdW and 0.29 (25%) in RPBE. In rev-vdW-DF2, all of them were too strong. RPBE's error is mostly that of NH₃ and two alkanes, which it binds too weakly or not at all. In rev-vdW-DF2, 7 differences between them of over 0.2 eV (0.61 on average) were 25% off, and 100% had the right sign. So rev-vdW-DF2 missed our pass mark (0.2 eV and 25%, with differences under 50% off and 85% right in sign). Trends between faces are barely tested. No measured case had a halogen, a precursor or a large ligand, or was on Mo or a compound."], "members": [{"member": "NiAl(110)", "rev-vdW-DF2": 0.63, "r²SCAN+rVV10": 0.64, "optB88-vdW": 0.66, "RPBE": 0.8}, {"member": "NiSi(111)", "note": "cyclo[C(C)CCHCHCH]* moves an atom of the slab by 1.61 Å, so it doesn't simply lie on the face as that was cut.", "rev-vdW-DF2": 0.37, "r²SCAN+rVV10": 0.11, "optB88-vdW": 0.52, "RPBE": 0.64}], "agreement": {"margin": 0.05, "all methods but RPBE": {"on_each_member's_sign": {"agree": 2, "disagree": 0}, "on_each_pair's_order": {"agree": 1, "disagree": 0}}, "all methods": {"on_each_member's_sign": {"agree": 2, "disagree": 0}, "on_each_pair's_order": {"agree": 1, "disagree": 0}}, "r²SCAN+rVV10 against rev-vdW-DF2": {"on_each_member's_sign": {"agree": 2, "disagree": 0}, "on_each_pair's_order": {"agree": 1, "disagree": 0}, "mean_difference": -0.125, "mean_absolute_difference_as_percent_of_the_mean_size": 27.0, "mean_absolute_difference_in_changes_between_members_as_percent_of_their_mean_size": 103.8}, "optB88-vdW against rev-vdW-DF2": {"on_each_member's_sign": {"agree": 2, "disagree": 0}, "on_each_pair's_order": {"agree": 1, "disagree": 0}, "mean_difference": 0.09, "mean_absolute_difference_as_percent_of_the_mean_size": 18.0, "mean_absolute_difference_in_changes_between_members_as_percent_of_their_mean_size": 46.2}, "RPBE against rev-vdW-DF2": {"on_each_member's_sign": {"agree": 2, "disagree": 0}, "on_each_pair's_order": {"agree": 1, "disagree": 0}, "mean_difference": 0.22, "mean_absolute_difference_as_percent_of_the_mean_size": 44.0, "mean_absolute_difference_in_changes_between_members_as_percent_of_their_mean_size": 38.5}}}, {"quantity": "the barrier, as the rise from the reactants to the highest of them, the top and the products, in eV", "methods_and_checks": ["Plane-wave PAW DFT. rev-vdW-DF2 made the structures and vibrations, from starts that learned potentials proposed, and r²SCAN+rVV10, optB88-vdW and RPBE are single points on those structures. optB88-vdW is close kin to rev-vdW-DF2, so their agreement shows little, and RPBE has no dispersion, so it binds large fragments too weakly. A star marks what is adsorbed. Each fragment is alone in its cell on a clean face, where a film that grows is crowded and rough. Energies are electronic, with no zero-point energy unless they say so. Against 15 barriers of small molecules on Ru, Rh, Ir and NiAl, derived from measurements (three are those of functionals that match molecular beams, one of them RPBE), the mean absolute error was 0.41 eV (46% of the mean size) in rev-vdW-DF2, 0.50 (55%) in r²SCAN+rVV10, 0.35 (39%) in optB88-vdW and 0.16 (18%) in RPBE. On average rev-vdW-DF2 put the 7 from the gas 0.56 eV (77%) too low, the 5 splittings on the surface 0.29 eV (31%) too low and the 3 recombinations 0.28 eV (22%) too high. In rev-vdW-DF2, 29 differences between them of over 0.2 eV (0.87 on average) were 58% off, and 86% had the right sign. So rev-vdW-DF2 missed our pass mark (0.2 eV and 25%, with differences under 50% off and 85% right in sign). RPBE met it. Trends between faces are barely tested. No measured case had a halogen, a precursor or a large ligand, or was on Mo or a silicide."], "members": [{"member": "NiAl(110)", "rev-vdW-DF2": 1.48, "r²SCAN+rVV10": 1.59, "optB88-vdW": 1.47, "RPBE": 1.73}, {"member": "NiSi(111)", "note": "cyclo[C(C)CCHCHCH]* moves an atom of the slab by 1.61 Å, so it doesn't simply lie on the face as that was cut. ", "rev-vdW-DF2": 2.06, "r²SCAN+rVV10": 2.15, "optB88-vdW": 2.09, "RPBE": 2.2}], "agreement": {"margin": 0.05, "all methods but RPBE": {"on_each_member's_sign": {"agree": 2, "disagree": 0}, "on_each_pair's_order": {"agree": 1, "disagree": 0}}, "all methods": {"on_each_member's_sign": {"agree": 2, "disagree": 0}, "on_each_pair's_order": {"agree": 1, "disagree": 0}}, "r²SCAN+rVV10 against rev-vdW-DF2": {"on_each_member's_sign": {"agree": 2, "disagree": 0}, "on_each_pair's_order": {"agree": 1, "disagree": 0}, "mean_difference": 0.1, "mean_absolute_difference_as_percent_of_the_mean_size": 5.6, "mean_absolute_difference_in_changes_between_members_as_percent_of_their_mean_size": 3.4}, "optB88-vdW against rev-vdW-DF2": {"on_each_member's_sign": {"agree": 2, "disagree": 0}, "on_each_pair's_order": {"agree": 1, "disagree": 0}, "mean_difference": 0.01, "mean_absolute_difference_as_percent_of_the_mean_size": 1.1, "mean_absolute_difference_in_changes_between_members_as_percent_of_their_mean_size": 6.9}, "RPBE against rev-vdW-DF2": {"on_each_member's_sign": {"agree": 2, "disagree": 0}, "on_each_pair's_order": {"agree": 1, "disagree": 0}, "mean_difference": 0.195, "mean_absolute_difference_as_percent_of_the_mean_size": 11.0, "mean_absolute_difference_in_changes_between_members_as_percent_of_their_mean_size": 19.0}}}]}